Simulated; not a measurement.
{"formula": "ScAg3", "space_group": "Pmmn", "property": "plasma frequency and Fermi velocity", "method": {"name": "r²SCAN", "program": "The DFT code and BoltzTraP2 26.3.1", "known_error": "In our tests on 28 metals, its plasma frequencies missed the measured ones by 13% in the median and were mostly too high, most of all in the magnets Fe and FeSn, at 1.7 and 2.6 times the measured."}, "notes": ["BoltzTraP2 interpolated the bands from 4354 irreducible k-points. The sums over the Fermi surface are at 300 K, without spin–orbit coupling. The plasma frequency is Drude's, unscreened. All electrons are taken to have one mean free path λ, which isn't calculated. Correlations that make electrons heavier are left out."], "caution": "The crystal's structure or ground state is in some doubt; see the notes after the results.", "structure": {"origin_choice": 2, "cell": {"a": 4.853, "b": 5.895, "c": 5.057}, "sites": [["Sc", "2a", 0.25, 0.25, 0.1532], ["Ag", "2b", 0.25, 0.75, 0.1677], ["Ag", "4e", 0.25, 0.5028, 0.6611]], "relaxed_in": "r²SCAN", "starting_structure": "a calculated one from the Open Quantum Materials Database"}, "values": {"plasma_frequency_eV": 4.52, "rms_fermi_velocity_1e5_m_per_s": 5.65, "resistivity_times_mean_free_path_1e-16_ohm_m2": 14.5, "lowest_plasma_frequency_eV": 3.67, "highest_plasma_frequency_eV": 5.04, "resistivity_times_mean_free_path_along_best_axis_1e-16_ohm_m2": 11.7, "resistivity_times_mean_free_path_along_worst_axis_1e-16_ohm_m2": 22.2}, "ground_state": {"method": "r²SCAN", "program": "dft", "energy_above_hull_meV_per_atom": 18, "magnetic_order": "none"}, "notes_on_the_results": {"notes": ["The plasma frequency is 5.04 eV along b, 4.72 along a and 3.67 along c, with a root mean square of 4.52. On their own k-mesh, these sums have 0.44 states per eV and atom at the Fermi level.", "The resistivity times λ is 11.7 × 10⁻¹⁶ Ω m² along b, 13.1 along a and 22.2 along c, with a harmonic mean of 14.5.", "The remaining notes are on the crystal's structure and ground state.", "Learned potentials relaxed some other structures of this formula and put them higher, and DFT didn't calculate them, so one may still be lower."]}, "run_times": {"this_property": ["r²SCAN single point with band energies (8 atoms, 300 k-points, bands at 100 k-points): 20 s on 4 vCPUs (AMD EPYC).", "r²SCAN single point with band energies, 12 runs (8 atoms, 300 k-points): from 9 s (bands at 250 k-points) to 22 s (bands at 1,088 k-points) on 16 vCPUs (AMD EPYC), summing to 3.2 min.", "BoltzTraP2, band interpolation and Boltzmann transport, 4 runs (8 atoms): from 7 s (4 bands, 100 irreducible k-points) to 27 s (6 bands, 1,620 irreducible k-points) on 4 vCPUs (AMD EPYC), summing to 53 s.", "BoltzTraP2, band interpolation and Boltzmann transport (8 atoms, 6 bands, 4,354 irreducible k-points): 59 s on 32 vCPUs (Intel Xeon).", "Together these used 88 vCPU-minutes."]}}